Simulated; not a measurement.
{"formula": "PdAuSn2", "space_group": "P-3m1", "property": "optical response and colour of a metal", "method": {"name": "r²SCAN", "program": "dft", "known_error": "In our tests on 21 metals, its reflectance near 633 nm missed the measured one by 4 percentage points in the median, but by 19 to 28 in copper, TiN and AuAl₂, and in an earlier test by 38 in VN."}, "notes": ["The spectrum is that of independent particles, without local fields or spin–orbit coupling. The free electrons' damping isn't calculated, but taken as 0.1 eV. The transitions between bands are smeared by 0.1 eV, and their lifetimes, which would smooth peaks and dips, are left out.", "A reflectance is a flat surface's at normal incidence, and the colour is that of its mirror reflection in daylight. They and ε are means over polarisations. The film is free-standing and has that mean ε, and the sunlight is AM1.5G. The sphere is far smaller than the wavelength, and a value for a range is a mean over photon energy.", "r²SCAN puts the filled d bands of Au too high, so any transitions from them begin too low, in a true metal by some tenths of an eV.", "The lowest plasmon is taken as the first energy at which ε₁ rises through zero with an ε₂ under 2, or under 5 if that zero is sharp. The strongest peak of energy loss can lie far higher. Over 8 eV ε₁ often grazes zero, so the plasmon can be many eV wide, and another zero could have counted. Its energy hasn't been tested against measurement."], "structure": {"cell": {"a": 4.179, "c": 5.637}, "sites": [["Pd", "1a", 0, 0, 0], ["Au", "1b", 0, 0, 0.5], ["Sn", "2d", "1/3", "2/3", 0.2349]], "relaxed_in": "r²SCAN", "starting_structure": "a calculated one from the Materials Project"}, "values": {"unscreened_plasma_energy_of_free_electrons_eV": 7.03, "least_unscreened_plasma_energy_over_polarisations_eV": 6.39, "polarisation_of_plasmon_and_onset": "across c", "lowest_plasmon_eV": 12.63, "interband_onset_eV": null, "reflectance_percent": {"450 nm": 67, "550 nm": 74, "633 nm": 73, "650 nm": 73}, "permittivity_at_633_nm": {"ε1": -16, "ε2": 21}, "interband_ε2": {"0.5 eV": 39, "0.75 eV": 36, "1 eV": 38, "1.25 eV": 32, "1.5 eV": 29, "2 eV": 20, "3 eV": 7.8, "5 eV": 4.6}, "plasmonic_quality_−ε1/ε2_at_633_nm": 0.77, "colour_CIELAB": {"L*": 89, "a*": -3, "b*": 6, "C*": 6}, "sunlight_absorbed_by_an_opaque_piece_percent": 27, "daylight_through_a_10_nm_film_percent": 21, "width_of_hyperbolic_range_eV": 0.0, "absorption_of_a_small_sphere_in_water_um2_per_um3": {"400 to 700 nm": 16, "700 to 1350 nm": 3.9}, "mean_interband_ε2_from_800_to_2500_nm": 35}, "ground_state": {"method": "r²SCAN", "program": "dft", "energy_above_hull_meV_per_atom": 0, "magnetic_order": "none"}, "notes_on_the_results": {"notes": ["The free electrons' plasma energy is 7.03 eV (7.3 across c and 6.4 along c). The plasmon is given for light polarised across c, where the crystal conducts best. With the transitions between bands, the lowest plasmon lies at 12.63 eV, where that polarisation's ε₁ rises through zero and ε₂, with the free electrons' part, is 1.4.", "For light polarised across c, the ε₂ of the transitions between bands is already over 1 at 0.3 eV, the lowest energy that is looked at, so no onset is given. A clear window, in which it stays under 1 just above the plasmon, is looked for only where the plasmon lies under 5 eV.", "At 633 nm, by axis, ε is −25 + 19i across c and −0.29 + 27i along c. Depending on the polarisation, it reflects 80% across c and 59% along c, a contrast of 21 points.", "The absorption of a small sphere of it in water has no strong, clear peak between 0.5 and 5 eV, but rises to 112 μm² per μm³ by 5 eV. The sphere's plasmon needs ε₁ near −3.5 and a small ε₂.", "From 1.55 eV to 1.93 eV, ε₁ is negative for one polarisation and positive for another, and that is the widest of several such stretches. But to count as hyperbolic it has to be larger in size than ε₂ in both, and no such range is 0.05 eV wide. Within that stretch it comes nearest at 1.71 eV, where ε is −28 + 30i across c and 3.7 + 22i along c."]}, "run_times": {"this_property": ["r²SCAN single point with independent-particle optics (4 atoms, 864 k-points, 30 empty bands): 4.8 min on 4 vCPUs (AMD EPYC)."]}}